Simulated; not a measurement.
{"formula": "SrHfTeO6", "space_group": "P-31c", "property": "Seebeck coefficient against doping and temperature", "of": {"carriers": "electrons"}, "method": {"name": "Boltzmann equation at a constant relaxation time, on r²SCAN's bands with spin–orbit coupling", "program": "The DFT code and BoltzTraP2 26.3.1", "known_error": "In our only tests with gaps over 1 eV in r²SCAN, on three oxides and TiCoSb, whose gaps reach 2.2 eV, it fell short of all 14 measured coefficients, typically by a third. Our checks add no k-points between the lines that a note describes, so a value can occasionally be off by several times what they show, above all where many bands cross near an edge, as in a supercell."}, "notes": ["Each mass is that of one parabolic band with as many electrons and the same conductivity or Seebeck coefficient.", "While one sign of carrier conducts, the coefficient depends on how the relaxation time changes with energy, and not on its length. The second set of values has scattering in proportion to the density of states, which in doped crystals missed measurements by more, nearly always falling short, and sometimes had the wrong sign.", "Doping only moves the Fermi level in the static crystal's bands, which is crude at 10²¹ per cm³. Phonon drag and polarons are left out, and whether the crystal can be so doped or so heated isn't calculated.", "The remaining notes are on the crystal's structure and ground state.", "The gap in r²SCAN is typically 20 to 30% too narrow, by our tests."], "caution": "Some of these results are doubtful; see the notes after them.", "structure": {"cell": {"a": 5.388, "c": 10.554}, "sites": [["Sr", "2b", 0, 0, 0], ["Hf", "2c", "1/3", "2/3", 0.25], ["Te", "2d", "2/3", "1/3", 0.25], ["O", "12i", 0.0217, 0.3886, 0.6468]], "relaxed_in": "r²SCAN", "starting_structure": "a calculated one from the Alexandria database"}, "values": {"net_doping_per_cm3": [1e+18, 1e+19, 1e+20, 1e+21], "seebeck_coefficient_microvolt_per_K": {"300 K": [-454, -260, -103, -33], "600 K": [-560, -363, -184, -62], "900 K": [-625, -427, -239, -85]}, "seebeck_coefficient_with_scattering_by_density_of_states_microvolt_per_K": {"300 K": [-399, -207, -54, -21], "600 K": [-487, -291, -111, -31], "900 K": [-546, -349, -162, -42]}, "seebeck_coefficient_by_axis_microvolt_per_K": {"a": {"300 K": [-456, -263, -106, -34], "600 K": [-565, -369, -190, -64], "900 K": [-631, -434, -244, -88]}, "c": {"300 K": [-438, -243, -74, 48], "600 K": [-510, -312, -120, 62], "900 K": [-549, -350, -154, 48]}}, "conductivity_over_relaxation_time_1e18_per_ohm_m_s": {"300 K": [0.041, 0.41, 3.7, 25], "600 K": [0.036, 0.36, 3.4, 24], "900 K": [0.031, 0.31, 3.0, 22]}, "conductivity_over_relaxation_time_by_axis_1e18_per_ohm_m_s": {"a": {"300 K": [0.054, 0.53, 5.0, 36], "600 K": [0.049, 0.48, 4.6, 35], "900 K": [0.044, 0.43, 4.2, 33]}, "c": {"300 K": [0.016, 0.16, 1.2, 1.2], "600 K": [0.011, 0.11, 0.86, 1.2], "900 K": [0.0072, 0.071, 0.58, 1.2]}}, "fermi_level_above_the_conduction_band_bottom_eV": {"300 K": [-0.07, -0.01, 0.09, 0.32], "600 K": [-0.2, -0.08, 0.06, 0.31], "900 K": [-0.36, -0.18, 0.01, 0.3]}, "conductivity_mass_in_electron_masses": {"300 K": [0.68, 0.69, 0.75, 1.1], "600 K": [0.78, 0.78, 0.84, 1.2], "900 K": [0.9, 0.9, 0.95, 1.3]}, "seebeck_mass_in_electron_masses": {"300 K": [0.73, 0.74, 0.8, 1.1], "600 K": [0.83, 0.84, 0.9, 1.1], "900 K": [0.92, 0.92, 0.96, 1.0]}, "highest_power_factor_over_relaxation_time_1e10_W_per_m_K2_s": {"300 K": 4.1, "600 K": 13, "900 K": 21}, "doping_at_that_power_factor_per_cm3": {"300 K": 4e+20, "600 K": 3e+20, "900 K": 4e+20}, "seebeck_coefficient_at_that_power_factor_microvolt_per_K": {"300 K": -56, "600 K": -117, "900 K": -149}, "with_a_coefficient_of_at_least_100_microvolt_per_K": {"highest_power_factor_over_relaxation_time_1e10_W_per_m_K2_s": {"300 K": 4.0}, "doping_at_that_power_factor_per_cm3": {"300 K": 7e+19}, "seebeck_coefficient_at_that_power_factor_microvolt_per_K": {"300 K": -121}}, "gap_of_these_bands_eV": 3.7}, "ground_state": {"method": "r²SCAN", "program": "dft", "energy_above_hull_meV_per_atom": 12, "magnetic_order": "none"}, "notes_on_the_results": {"notes": ["The bands have a gap of 3.70 eV, against a gap of 3.70 eV without spin–orbit coupling.", "Within 0.3 eV of their bottom, the conduction bands have minima at Γ (one valley).", "The sums count the calculated bands' states within 1.2 eV of the band edges, with BoltzTraP2's limit on the Fermi function's argument (fd._FD_XMAX) set to 60. For the second set, our script finds the mean squared velocity at each energy in bins of 0.005 meV, on up to eight randomly shifted k-meshes.", "BoltzTraP2 interpolated the bands from 109 k-points that symmetry leaves distinct, and misses further points near the edges by about 2 meV. The crystal's lattice planes lie up to 10.6 Å apart, so each k-point near a band edge was put on a line of 16 across the zone, at right angles to those planes. As a check, the sums were repeated with lines of half as many, and with a Fourier series that is smoother from one line to the next, each time with other random shifts. That changes the given tables of Seebeck coefficients and conductivities by 5% or less, with a coefficient's size taken as at least 86 μV/K and at most 500.", "The values without an axis are for grains of all orientations side by side. It can conduct under 5% as well along c as it does at best, so the coefficient there is of little use.", "The highest power factor is sought among the dopings of 10¹⁷ to 10²¹ per cm³ that give the coefficient the carriers' own sign, and leave the Fermi level within 0.5 eV of the gap. At 300 K its coefficient is under 100 μV/K in size, so the carriers' own conduction of heat would leave a poor thermoelectric."]}, "run_times": {"this_property": ["r²SCAN+SOC single point with band energies, 2 runs (18 atoms, 48 k-points): 23 s (bands at 28 k-points) and 37 s (bands at 47 k-points) on 16 vCPUs (Intel Xeon).", "r²SCAN+SOC single point with band energies (18 atoms, 48 k-points, bands at 80 k-points): 62 s on 16 vCPUs (Intel Xeon).", "BoltzTraP2, band interpolation and Boltzmann transport, 3 runs (18 atoms, 18 bands): from 15 s (57 irreducible k-points) to 22 s (109 irreducible k-points) on 4 vCPUs (AMD EPYC), summing to 53 s.", "BoltzTraP2, band interpolation and search for valleys (18 atoms, 18 bands, 35 irreducible k-points): 3 s on 4 vCPUs (AMD EPYC).", "Together these used 36 vCPU-minutes."]}}